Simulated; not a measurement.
{"formula": "BaZn2As2", "space_group": "Pnma", "property": "relaxed structure and ground state", "method": {"name": "RPBE", "program": "dft", "in_general": "The crystal is relaxed with density functional theory in a plane-wave PAW code, using RPBE, a GGA functional, with spin. DFT starts from a learned potential's guess (PET-MAD or PET-OMat) where that lies near the starting structure, and from the starting structure too where the guess goes far. A few collinear magnetic orders are tried wherever a moment survives, and the relaxation keeps the starting symmetry unless such an order lowers it. All this is at 0 K, for perfectly ordered crystals, without zero-point energy, spin–orbit coupling, a Hubbard U or long-range dispersion forces."}, "structure": {"cell": {"a": 10.28, "b": 4.333, "c": 11.086}, "sites": [["Ba", "4c", 0.249, 0.25, 0.3259], ["Zn", "4c", 0.0491, 0.25, 0.6164], ["Zn", "4c", 0.0985, 0.25, 0.0504], ["As", "4c", 0.3494, 0.25, 0.0389], ["As", "4c", 0.4788, 0.25, 0.66]], "relaxed_in": "RPBE", "starting_structure": "a measured one from the Crystallography Open Database", "before_relaxation": {"space_group": "Pnma", "cell": {"a": 10.01, "b": 4.246, "c": 10.91}, "sites": [["Ba", "4c", 0.2465, 0.25, 0.3248], ["Zn", "4c", 0.0498, 0.25, 0.6154], ["Zn", "4c", 0.0964, 0.25, 0.05], ["As", "4c", 0.348, 0.25, 0.0386], ["As", "4c", 0.4792, 0.25, 0.6618]]}}, "values": {"volume_Å3_per_atom": 24.69, "density_g_per_cm3": 5.62, "formation_energy_eV_per_atom": -0.653, "band_gap_eV": 0.42, "least_direct_gap_eV": 0.42, "magnetic_order": "none"}, "measured": ["Measured at an unlisted temperature: a = 10.010 Å, b = 4.246 Å and c = 10.910 Å (Zeitschrift für Naturforschung B 33, 151, 1978; COD 7221354). The relaxed volume is 6.5% larger. In the measured cell, the relaxed fractional coordinates put every atom within 0.03 Å of its measured place."], "notes_on_the_results": {"notes": ["Relaxed BaZn₂As₂: space group Pnma, 20 atoms in the primitive cell, 24.69 Å³ per atom, 5.62 g/cm³", "Neighbours: Ba has 7 As at 3.35 to 3.68 Å and 3 Zn (1 at 3.42 and 2 at 3.65 Å) [2 more As at 4.37 to 4.39 Å]. Zn1 has 4 As (2 at 2.55, 1 at 2.58 and 1 at 2.68 Å) [ZnAs₄, with angles of 96, 114 and 116°]. Zn2 has 4 As (1 at 2.58, 2 at 2.61 and 1 at 2.64 Å) and 2 Zn at 3.17 Å [ZnAs₄ tetrahedron, angles 106 to 115°]. As1 has 4 Zn (2 at 2.55, 1 at 2.58 and 1 at 2.68 Å) and 3 Ba (1 at 3.35 and 2 at 3.36 Å). As2 has 4 Zn (1 at 2.58, 2 at 2.61 and 1 at 2.64 Å) and 4 Ba (2 at 3.54 and 2 at 3.68 Å).", "Formation energy: −0.653 eV per atom, from bcc Ba (space group Im-3m), hcp Zn (space group P6_3/mmc) and grey As (space group R-3m).", "Magnetism: no moments survive from a start with parallel spins.", "Band gap (RPBE): 0.42 eV, direct, at Γ."]}, "run_times": {"this_calculation": ["RPBE single point, 3 runs (20 atoms): from 23 s (24 k-points, spin-polarised) to 40 s (96 k-points) on 4 vCPUs (AMD EPYC), summing to 92 s.", "RPBE relaxation (20 atoms, 40 k-points, 6 steps): 29 s on 16 vCPUs (AMD EPYC).", "RPBE single point with band energies (20 atoms, 63 k-points, bands at 74 k-points): 38 s on 16 vCPUs (AMD EPYC).", "RPBE single point with band energies (20 atoms, 63 k-points, bands at 4 k-points): 19 s on 4 vCPUs (AMD EPYC).", "Together these used 25 vCPU-minutes."]}}